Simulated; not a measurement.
{"formula": "GdSb", "space_group": "Fm-3m", "property": "plasma frequency and Fermi velocity", "method": {"name": "r²SCAN+rVV10", "program": "The DFT code and BoltzTraP2 26.3.1", "known_error": "In our tests on 28 metals, its plasma frequencies missed the measured ones by 13% in the median and were mostly too high, most of all in the magnets Fe and FeSn, at 1.7 and 2.6 times the measured."}, "notes": ["BoltzTraP2 interpolated the bands from 169 irreducible k-points. The sums over the Fermi surface are at 300 K, without spin–orbit coupling. The plasma frequency is Drude's, unscreened. All electrons are taken to have one mean free path λ, which isn't calculated. Correlations that make electrons heavier are left out.", "These are the figures of the magnetic order that is given, and can change much with that order."], "caution": "The crystal's structure or ground state is in some doubt; see the notes after the results.", "structure": {"cell": {"a": 6.236}, "sites": [["Gd", "4a", 0, 0, 0], ["Sb", "4b", 0.5, 0.5, 0.5]], "relaxed_in": "r²SCAN+rVV10", "starting_structure": "a measured one from the Crystallography Open Database"}, "values": {"plasma_frequency_eV": 1.92, "rms_fermi_velocity_1e5_m_per_s": 6.05, "resistivity_times_mean_free_path_1e-16_ohm_m2": 82.1}, "ground_state": {"method": "r²SCAN+rVV10", "program": "dft", "energy_above_hull_meV_per_atom": 0, "magnetic_order": "antiferromagnetic"}, "notes_on_the_results": {"notes": ["On their own k-mesh, these sums have 0.12 states per eV and atom at the Fermi level.", "The remaining notes are on the crystal's structure and ground state.", "r²SCAN+rVV10 can choose the wrong magnetic order in a metal."]}, "run_times": {"this_property": ["r²SCAN+rVV10 single point with band energies, 3 runs (4 atoms, 1,728 k-points, spin-polarised): from 12 s (bands at 169 k-points) to 22 s (bands at 320 k-points) on 16 vCPUs (AMD EPYC), summing to 47 s.", "BoltzTraP2, band interpolation and Boltzmann transport, 2 runs (4 atoms, 8 bands): 6 s (169 irreducible k-points) and 8 s (88 irreducible k-points) on 4 vCPUs (Intel Xeon).", "Together these used 13 vCPU-minutes."]}}